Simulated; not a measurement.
{"formula": "Pb2Ti4O9F2", "space_group": "C2/m", "property": "orbital make-up of the electronic states", "method": {"name": "r²SCAN, with Löwdin's projections of the states", "program": "our DFT code", "known_error": "In our tests on 61 crystals, our DFT code and VASP agreed within 0.05 eV on a centre and 1 point on a share nine times in ten, but another choice of orbitals often changes a share by 10 to 60% of itself, and typically moves a centre by 0.1 eV, or by 0.3 for an early metal's d and 0.7 for a metal's p."}, "notes": ["Our DFT code projects the states on free atoms' orbitals, made orthogonal by Löwdin's method, and our own script averages over energy, so counts and shares are approximate.", "A shell's centre is the mean energy of the middle 80% of its filled states, over all its element's atoms, and its marks are the means around their 10% and 90% points. Its count includes its share of the bonds, so a formally empty shell has one too.", "What a shell has below the lowest energy that is counted, as in the 2s bands of N, O and F, is left out, so its count can be short.", "Energies are from the valence-band top, and states are counted down to −12 eV, or −17 for Pb 6s. A shell may have gaps between its marks, so its centre is a mean and needn't be a level. Weight in a distant band can pull a mark far out, and the centre too.", "The shares of the highest filled and the lowest empty state are means over any states that are degenerate with them. Those within 0.3 eV can differ, since a flatter band nearby can outweigh that state.", "The rest of the states lies in shells that aren't named, such as most elements' outer s, or in no orbital, as between the atoms. Most metals' empty p shells aren't projected on, so their neighbours' counts and shares take in part of that weight.", "These states are calculated without spin–orbit coupling, which would split Pb 6p.", "The remaining notes are on the crystal's structure and ground state.", "The gap in r²SCAN is typically 20 to 30% too narrow, by our tests."], "structure": {"cell": {"a": 14.771, "b": 3.819, "c": 10.272, "beta": 133.09}, "sites": [["Pb", "4i", 0.4166, 0, 0.1605], ["Ti", "4i", 0.1214, 0, 0.5469], ["Ti", "4i", 0.16, 0, 0.2255], ["O", "2a", 0, 0, 0], ["O", "4i", 0.0617, 0, 0.6632], ["O", "4i", 0.1202, 0, 0.3527], ["O", "4i", 0.3021, 0, 0.758], ["O", "4i", 0.3517, 0, 0.4293], ["F", "4i", 0.2147, 0, 0.064]], "relaxed_in": "r²SCAN", "starting_structure": "a calculated one from the Materials Project"}, "values": {"filled_shells": {"Pb 6s": {"electrons_per_atom": 1.9, "centre_eV": -5.19, "lower_mark_eV": -7.1, "upper_mark_eV": -0.7}, "Pb 6p": {"electrons_per_atom": 0.8, "centre_eV": -3.51, "lower_mark_eV": -4.8, "upper_mark_eV": -1.1}, "Ti 3d": {"electrons_per_atom": 1.9, "centre_eV": -3.3, "lower_mark_eV": -4.6, "upper_mark_eV": -1.5}, "O 2p": {"electrons_per_atom": 4.9, "centre_eV": -2.43, "lower_mark_eV": -4.4, "upper_mark_eV": -0.7}, "F 2p": {"electrons_per_atom": 5.6, "centre_eV": -3.63, "lower_mark_eV": -5.4, "upper_mark_eV": -1.9}}, "shares_within_0.3_eV_of_the_valence_band_top_percent": {"O 2p": 78, "Pb 6s": 12, "F 2p": 5, "Ti 3d": 2, "Pb 6p": 2, "the rest": 1}, "shares_within_0.3_eV_of_the_conduction_band_bottom_percent": {"Ti 3d": 94, "O 2p": 5, "Pb 6p": 1, "the rest": 1}, "shares_of_the_highest_filled_state_percent": {"O 2p": 77, "Pb 6s": 13, "F 2p": 4, "Ti 3d": 2, "Pb 6p": 2, "the rest": 1}, "shares_of_the_lowest_empty_state_percent": {"Ti 3d": 96, "O 2p": 3, "Pb 6p": 1}}, "ground_state": {"method": "r²SCAN", "program": "our DFT code", "energy_above_hull_meV_per_atom": 0, "magnetic_order": "none"}, "run_times": {"this_property": ["Our DFT code, r²SCAN single point with density of states (17 atoms, 7×7×7 k-mesh, 16×16×16 k-mesh for the density of states): 1.8 min on 16 vCPUs (AMD EPYC)."]}}